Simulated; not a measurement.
{"formula": "C7H5F2NO", "space_group": "P2_1", "property": "orbital make-up of the electronic states", "method": {"name": "r²SCAN+rVV10, with Löwdin's projections of the states", "program": "our DFT code", "known_error": "In our tests on 61 crystals, our DFT code and VASP agreed within 0.05 eV on a centre and 1 point on a share nine times in ten, but another choice of orbitals often changes a share by 10 to 60% of itself, and typically moves a centre by 0.1 eV, or by 0.3 for an early metal's d and 0.7 for a metal's p."}, "notes": ["Our DFT code projects the states on free atoms' orbitals, made orthogonal by Löwdin's method, and our own script averages over energy, so counts and shares are approximate.", "A shell's centre is the mean energy of the middle 80% of its filled states, over all its element's atoms, and its marks are the means around their 10% and 90% points. Its count includes its share of the bonds, so a formally empty shell has one too.", "Energies are from the valence-band top, and states are counted down to −12 eV. A shell may have gaps between its marks, so its centre is a mean and needn't be a level. Weight in a distant band can pull a mark far out, and the centre too.", "The shares of the highest filled and the lowest empty state are means over any states that are degenerate with them. Those within 0.3 eV can differ, since a flatter band nearby can outweigh that state.", "The rest of the states lies in shells that aren't named, such as most elements' outer s, or in no orbital, as between the atoms.", "The remaining notes are on the crystal's structure and ground state.", "In a crystal of molecules, the gap in r²SCAN+rVV10 was typically 35 to 45% narrower than by G₀W₀ in our tests."], "caution": "Some of these results are doubtful; see the notes after them.", "values": {"filled_shells": {"C 2p": {"electrons_per_atom": 2.6, "centre_eV": -5.09, "lower_mark_eV": -9.8, "upper_mark_eV": -0.6}, "H 1s": {"electrons_per_atom": 0.7, "centre_eV": -6.16, "lower_mark_eV": -10.1, "upper_mark_eV": -2.7}, "O 2p": {"electrons_per_atom": 4.7, "centre_eV": -3.19, "lower_mark_eV": -7.0, "upper_mark_eV": -0.8}, "N 2p": {"electrons_per_atom": 3.8, "centre_eV": -5.87, "lower_mark_eV": -10.7, "upper_mark_eV": -0.8}, "F 2p": {"electrons_per_atom": 5.3, "centre_eV": -5.9, "lower_mark_eV": -9.3, "upper_mark_eV": -3.2}}, "shares_within_0.3_eV_of_the_valence_band_top_percent": {"C 2p": 69, "N 2p": 14, "O 2p": 8, "F 2p": 7, "H 1s": 1, "the rest": 1}, "shares_within_0.3_eV_of_the_conduction_band_bottom_percent": {"C 2p": 84, "O 2p": 8, "F 2p": 2, "N 2p": 1, "H 1s": 1, "the rest": 5}, "shares_of_the_highest_filled_state_percent": {"C 2p": 75, "N 2p": 10, "F 2p": 8, "O 2p": 6, "H 1s": 1, "the rest": 1}, "shares_of_the_lowest_empty_state_percent": {"C 2p": 84, "O 2p": 9, "F 2p": 2, "H 1s": 1, "the rest": 5}}, "structure": {"cell": {"a": 4.421, "b": 8.45, "c": 8.301, "beta": 98.02}, "sites": [["C", "2a", 0.0661, 0, 0.2399], ["C", "2a", 0.0965, 0.4495, 0.3696], ["C", "2a", 0.0992, 0.7134, 0.2501], ["C", "2a", 0.1427, 0.164, 0.865], ["C", "2a", 0.1507, 0.9079, 0.7452], ["C", "2a", 0.2146, 0.6006, 0.365], ["C", "2a", 0.272, 0.0155, 0.8637], ["H", "2a", 0.1983, 0.3674, 0.4615], ["H", "2a", 0.2114, 0.105, 0.2364], ["H", "2a", 0.2471, 0.79, 0.7439], ["H", "2a", 0.4604, 0.8788, 0.257], ["H", "2a", 0.4619, 0.9861, 0.9556], ["O", "2a", 0.2118, 0.5094, 0.7633], ["N", "2a", 0.2287, 0.8648, 0.249], ["F", "2a", 0.2493, 0.2651, 0.9849], ["F", "2a", 0.4566, 0.6433, 0.473]], "relaxed_in": "r²SCAN+rVV10", "starting_structure": "a measured one from the Crystallography Open Database"}, "ground_state": {"method": "r²SCAN+rVV10", "program": "our DFT code", "energy_above_hull_meV_per_atom": 311, "magnetic_order": "none"}, "notes_on_the_results": {"notes": ["What a shell has below the lowest energy that is counted, as in the 2s bands of N, O and F, is left out, so its count can be short. That limit may run through a band here, so the marks and centres of H 1s and N 2p may depend on it.", "The remaining notes are on the crystal's structure and ground state.", "Its volume ends 7% smaller and its cell's c ends 7% shorter than in the measured structure from which it began. The calculation leaves out thermal and zero-point expansion."]}, "run_times": {"this_property": ["Our DFT code, r²SCAN+rVV10 single point with density of states (32 atoms, 54 k-points, 637-point k-mesh for the density of states): 64 s on 16 vCPUs (AMD EPYC)."]}}